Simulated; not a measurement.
{"formula": "La4NiBi2", "space_group": "I4/mmm", "property": "orbital make-up of the electronic states", "method": {"name": "r²SCAN+rVV10, with Löwdin's projections of the states", "program": "our DFT code", "known_error": "In our tests on 61 crystals, our DFT code and VASP agreed within 0.05 eV on a centre and 1 point on a share nine times in ten, but another choice of orbitals often changes a share by 10 to 60% of itself, and typically moves a centre by 0.1 eV, or by 0.3 for an early metal's d and 0.7 for a metal's p."}, "notes": ["Our DFT code projects the states on free atoms' orbitals, made orthogonal by Löwdin's method, and our own script averages over energy, so counts and shares are approximate.", "A shell's centre is the mean energy of the middle 80% of its filled states, over all its element's atoms, and its marks are the means around their 10% and 90% points. Its count includes its share of the bonds, so a formally empty shell has one too.", "Energies are from the Fermi level, and states are counted down to −12 eV, or −17 for La 5d, Bi 6s and Bi 6p. A shell may have gaps between its marks, so its centre is a mean and needn't be a level. Weight in a distant band can pull a mark far out, and the centre too.", "Densities of states are of both spins, and are converged to about 5%, except beside narrow peaks and in dips. Those at the Fermi level are averaged over about 0.1 eV, so beside a steep edge they take in its tail.", "The rest of the states lies in shells that aren't named, such as most elements' outer s, or in no orbital, as between the atoms. Most metals' empty p shells aren't projected on, so their neighbours' counts and shares take in part of that weight.", "The d shell of La is wide enough to take in part of the neighbours' states, so its weight in the filled states and at the Fermi level can be too high.", "The f shell of La is empty in the free atom, so its count is mixed in from other states, and its weight in the filled states and at the Fermi level depends much on the projection.", "These states are calculated without spin–orbit coupling, which would split Bi 6p."], "structure": {"cell": {"a": 5.061, "c": 17.795}, "sites": [["La", "4c", 0, 0.5, 0], ["La", "4e", 0, 0, 0.1723], ["Ni", "2a", 0, 0, 0], ["Bi", "4e", 0, 0, 0.3602]], "relaxed_in": "r²SCAN+rVV10", "starting_structure": "a calculated one from the Alexandria database"}, "values": {"filled_shells": {"La 5d": {"electrons_per_atom": 2.2, "centre_eV": -2.12, "lower_mark_eV": -4.8, "upper_mark_eV": -0.2}, "La 4f": {"electrons_per_atom": 0.2, "centre_eV": -1.76, "lower_mark_eV": -3.4, "upper_mark_eV": -0.2}, "Ni 3d": {"electrons_per_atom": 8.7, "centre_eV": -3.15, "lower_mark_eV": -3.8, "upper_mark_eV": -2.3}, "Bi 6s": {"electrons_per_atom": 1.6, "centre_eV": -10.91, "lower_mark_eV": -11.1, "upper_mark_eV": -10.8}, "Bi 6p": {"electrons_per_atom": 3.7, "centre_eV": -2.47, "lower_mark_eV": -3.4, "upper_mark_eV": -1.8}}, "states_at_the_fermi_level_per_eV_per_atom": 0.84, "mean_states_per_eV_per_atom_in_ranges_from_the_fermi_level": {"−1.5 to 0 eV": 0.4, "−0.3 to 0 eV": 0.67, "0 to 0.3 eV": 0.87, "0 to 1.5 eV": 2.59}, "shares_at_the_fermi_level_percent": {"La 5d": 75, "La 4f": 8, "Bi 6p": 4, "Ni 3d": 3, "the rest": 11}, "states_at_the_fermi_level_per_eV_per_atom_of_its_element": {"La 5d": 1.1, "La 4f": 0.11, "Ni 3d": 0.18, "Bi 6s": 0.009, "Bi 6p": 0.11}}, "ground_state": {"method": "r²SCAN+rVV10", "program": "our DFT code", "energy_above_hull_meV_per_atom": 68, "magnetic_order": "none"}, "notes_on_the_results": {"notes": ["Within 1.5 eV of the Fermi level the density of states, per eV and atom and averaged over about 0.1 eV, is highest (9.76) at +1.45 eV. Within 1.5 eV of the Fermi level it is lowest (0.21) at −1.10 eV."]}, "run_times": {"this_property": ["Our DFT code, r²SCAN+rVV10 single point with density of states (7 atoms, 7×7×7 k-mesh, 14×14×14 k-mesh for the density of states): 28 s on 16 vCPUs (AMD EPYC)."]}}